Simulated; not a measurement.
{"formula": "YNi9Zn2", "space_group": "R-3m", "property": "electric field gradients and quadrupole couplings", "method": {"name": "r²SCAN", "program": "our DFT code", "known_error": "In our tests on 74 crystals, none a known magnet or with a U, 83 quadrupole couplings lay typically 10% from the measured ones, but small ones can be far off, and in four salts with nearly degenerate d orbitals Fe's Mössbauer splittings were mostly 1.6 to 3 times too large."}, "notes": ["The gradients are for atoms at rest. Vzz is the tensor's principal value of largest size. A coupling is the size of eQVzz/h, for the isotope's tabulated quadrupole moment Q (Stone, IAEA, INDC(NDS)-0833, 2021). A site's number counts its element's sites in the structure's order.", "The gradients are those of the magnetic state, whose order, uneven filling of the orbitals or slight distortion can give a site a gradient or an asymmetry that the structure's symmetry forbids. Where it makes a site's atoms differ, the largest is given. An NQR line leaves out the hyperfine field of that order, which would split it."], "caution": "Some of these results are doubtful; see the notes after them.", "structure": {"cell": {"a": 4.763, "c": 22.949}, "sites": [["Y", "3a", 0, 0, 0], ["Ni", "3b", 0, 0, 0.5], ["Ni", "6c", 0, 0, 0.3343], ["Ni", "18h", 0.1641, 0.8359, 0.2472], ["Zn", "6c", 0, 0, 0.1451]], "relaxed_in": "r²SCAN", "starting_structure": "a calculated one from the Alexandria database"}, "values": {"sites": {"Y": {"Vzz_1e21_V_per_m2": 5.6, "asymmetry": 0.0}, "Ni1": {"Vzz_1e21_V_per_m2": -0.25, "asymmetry": 0.0, "isotope": "61Ni", "quadrupole_coupling_size_MHz": 0.977, "highest_NQR_line_MHz": 0.489}, "Ni2": {"Vzz_1e21_V_per_m2": 0.37, "asymmetry": 0.0, "isotope": "61Ni", "quadrupole_coupling_size_MHz": 1.47, "highest_NQR_line_MHz": 0.734}, "Ni3": {"Vzz_1e21_V_per_m2": -1.86, "asymmetry": 0.18, "isotope": "61Ni", "quadrupole_coupling_size_MHz": 7.3, "highest_NQR_line_MHz": 3.67}, "Zn": {"Vzz_1e21_V_per_m2": -0.47, "asymmetry": 0.0, "Vzz_axis": "along c", "isotope": "67Zn", "quadrupole_coupling_size_MHz": 1.4, "highest_NQR_line_MHz": 0.42}}}, "ground_state": {"method": "r²SCAN", "program": "our DFT code", "energy_above_hull_meV_per_atom": 85, "magnetic_order": "ferromagnetic"}, "notes_on_the_results": {"notes": ["The gradient at Ni1, Ni2 and Ni3 is less sure than the known error says. In our repeats of gradients over 0.3 × 10²¹ V/m² that passed our other checks, our DFT code's and VASP's sizes differed by over a quarter at 17 of 48 sites of Ni and 12 of 44 of Ir, against 4% of all others.", "At Y, Ni1, Ni2 and Ni3, a coarser mesh of k-points may change the gradient by up to a quarter, or by 0.04 × 10²¹ V/m² where it is small.", "The remaining notes are on the crystal's structure and ground state.", "Another structure of this formula, one from Alexandria in space group P4/mbm, lies 66 meV per atom below the crystal.", "DFT often gives a metal weak moments that the real one lacks, so this one's may not be real."]}, "run_times": {"this_property": ["Our DFT code, r²SCAN single point with electric field gradients, 2 runs (12 atoms, spin-polarised): 43 s (784 k-points) and 62 s (1,323 k-points) on 16 vCPUs (Intel Xeon)."]}}